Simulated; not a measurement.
{"formula": "CdGeN2", "space_group": "I-42d", "property": "point defect", "of": {"defect": "interstitial N"}, "method": {"name": "r²SCAN supercell at one k-point, searched from several starting structures in PBEsol, relaxed in VASP, given its energies by single points in our DFT code, corrected for its size, and set against HSE06's band edges", "program": "VASP 6.6.1 for the supercells' structures, with our DFT code for their energies, our DFT code for the band edges and the permittivity, and pydefect 0.10.1 for the correction", "known_error": "This sort of defect wasn't checked systematically, but donors' levels deeper than 0.1 eV were 0.4 eV from measured ones on average, and anion vacancies' 0.6 eV; formation energies were 0.5 eV off for Schottky and Frenkel pairs, nearly all in halides, and a like calculation of neutral oxygen vacancies was 0.8 eV off. All those tests but the oxygen vacancies' had VASP's energies for the supercells, and not our DFT code's. The cells weren't relaxed again in our DFT code, which would usually change the energies only slightly. A capture's relaxation and emission peak are more sensitive to that."}, "notes": ["Charges from +3 to −3 were calculated, in a supercell of 64 atoms whose images lie 9.8 Å apart. There, at one mean-value k-point, away from Γ, VASP relaxed 26 defect structures with PBEsol, and then, with r²SCAN, the best at each charge that the defect held. A relaxation stops, often at its first step in the second functional, once it is predicted to gain under 4 meV more in the first or 8 meV in the second, and that gain is counted. One that runs out of steps may have up to 50 meV left. The size correction (after Kumagai and Oba) uses a static permittivity of 11.3 to 12.5 by axis.", "The remaining notes are on the crystal's structure and ground state.", "The gap in r²SCAN is typically 20 to 30% too narrow, by our tests."], "caution": "Some of these results are doubtful; see the notes after them.", "structure": {"cell": {"a": 4.92, "c": 8.624}, "sites": [["Cd", "4a", 0, 0, 0], ["Ge", "4b", 0, 0, 0.5], ["N", "8d", 0.3186, 0.25, 0.125]], "relaxed_in": "r²SCAN", "starting_structure": "a calculated one from the Materials Project"}, "values": {"host_band_gap_eV": 2.02, "stable_charges": [3, 2, 1, 0], "further_charges_may_be_stable": true, "transition_levels": [{"charges": "+3/+2", "above_valence_band_eV": 0.25, "below_conduction_band_eV": 1.77}, {"charges": "+2/+1", "above_valence_band_eV": 1.1, "below_conduction_band_eV": 0.93}, {"charges": "+1/0", "above_valence_band_eV": 1.86, "below_conduction_band_eV": 0.16}], "formation_energy_with_fermi_level_at_valence_band_top_eV": {"+3": 0.86, "+2": 1.11, "+1": 2.21, "0": 4.07, "-1": 6.78}, "formation_energy_with_fermi_level_in_mid_gap_eV": 3.14, "growth_for_these_energies": {"chemical_potentials_from_elements_at_0_K_eV": {"N": 0.0}, "in_equilibrium_with": ["elemental Cd", "solid Ge₃N₄ from the Materials Project"]}, "unpaired_electrons": {"+3": 0, "+2": 1, "+1": 2, "0": 1}, "capture_of_a_carrier": {"charge_before": 1, "captures": "hole", "zero_phonon_line_eV": 1.1, "relaxation_energy_eV": 0.57, "mean_phonon_energy_meV": 110, "huang_rhys_factor": 5.2, "classical_barrier_to_nonradiative_capture_eV": 0.12, "emission_peak_if_radiative_eV": null, "emission_width_at_300_K_eV": null}}, "ground_state": {"method": "r²SCAN", "program": "our DFT code", "energy_above_hull_meV_per_atom": 10, "magnetic_order": "none"}, "notes_on_the_results": {"notes": ["Aligned by the mean electrostatic potential, HSE06's valence-band top lies 0.55 eV below r²SCAN's, and its conduction-band bottom 0.21 eV above r²SCAN's, whose gap is 1.27 eV with the supercell's settings. Unless it is said below, a deep level stays put while those edges move, so its depth changes by that edge's shift.", "The formation energies and levels are from single points in our DFT code with r²SCAN, at the same k-point, on the structures that VASP relaxed: the perfect cell's and the defect's at charges of +3, +2, +1, 0, −1, −2 and −3. The elements' energies are our DFT code's too, as the chemical potentials are. The structures, the spins, the orbitals that decide which states count and the relaxation that follows a capture are VASP's. So are r²SCAN's own gap and band edges above.", "At a charge of 0, with one unpaired electron and 76% of the atoms' spin on two N, it has 1 N at 1.37 Å. At a charge of +1, with two unpaired electrons and 76% of the atoms' spin on two N, it has 1 N at 1.29 Å. At a charge of +2, with one unpaired electron and 59% of the atoms' spin on one N, it has 1 N at 1.19 Å. At a charge of +3, it has 1 N at 1.14 Å.", "By these energies the crystal can't form from N₂ at 1000 K and 1 bar (−1.03 eV for N), so the growth that needs the least of that gas is taken, whether or not it is the best.", "At a charge of +1 the defect can capture a hole from the valence-band top, which frees 1.10 eV. The atoms then move, by 1.7 amu^½ Å in mass-weighted distance, and give 0.57 eV to phonons, so the emission peaks at 0.52 eV. Of that relaxation, 0.13 eV is the correction for the cell's size, mostly for the ions' polarisation beyond it. The motion and its forces are only those within the cell. By the forces that set off that motion, the phonons' mean energy is 110 meV, and so the Huang–Rhys factor is 5.2. That makes the band 0.59 eV wide at half its height in the cold, and 0.60 eV at 300 K. The two states' parabolas cross 0.12 eV up, which is the classical barrier to capture without light. Any error in HSE06's gap passes into these energies. Stiff modes rule the phonons' mean energy, so the Huang–Rhys factor is a lower bound. By these energies so much of what the capture frees goes to phonons that it would hardly give light, so its peak and width are only for information. In our tests in GaN, this method's emission peaks were 0.15 to 0.9 eV too low.", "That near the valence-band top, and at so high a charge, (+3/+2) may not lie in the gap at all, given the error of the correction for the cell's size. The search stops at a charge of +3, though the defect has more electrons to lose. So a level may be missing, and the formation energy too high where the Fermi level is low.", "With the Fermi level at the valence-band top, the formation energy is 10.78 eV at a charge of −2 and 14.04 eV at −3. By these runs those charges are never stable, and in a larger cell the defect may not keep them.", "The size correction reaches 1.7 eV, so the energy at a charge of +3 is less sure. The level (+3/+2) lies inside r²SCAN's own valence band, and would leave the gap if it moved with that edge to HSE06's. Each charge's spin was chosen at a k-point that splits degenerate levels, and in PBEsol unless another came close there, so a higher one may be the true one. Only its likeliest places were calculated, so a lower one may have been missed. Only the nearest neighbours are listed, so longer bonds may be left out.", "The remaining notes are on the crystal's structure and ground state.", "The crystal lies 10 meV per atom above another structure of this formula, one from the Materials Project in space group Pna2_1."]}, "run_times": {"this_property": ["Our DFT code, r²SCAN single point (8 atoms, 5×5×5 k-mesh): 8 s on 4 vCPUs (AMD EPYC).", "Our DFT code, HSE06 single point with band energies (8 atoms, 128 k-points, bands at 1 k-point): 18 s on 16 vCPUs (AMD EPYC).", "Our DFT code, r²SCAN single point with band energies (8 atoms, 6×6×6 k-mesh, bands at 4 k-points): 10 s on 4 vCPUs (AMD EPYC).", "Our DFT code, r²SCAN DFPT Γ-point phonons, permittivity and Born charges with their ground state (8 atoms, 200 k-points, 600-point k-mesh for the density and further k-points of its own for the field's response): 42 s on 16 vCPUs (AMD EPYC).", "pydefect, finite-size charge corrections, 33 runs: 2 to 3 s each on 4 vCPUs, summing to 74 s.", "Our DFT code, r²SCAN single point, 8 runs (1 k-point): from 35 s (65 atoms, charged cell) to 1.8 min (65 atoms, spin-polarised, charged cell) on 4 vCPUs (Intel Xeon), summing to 8.4 min.", "Its runs, timed or not, include those on the perfect crystal, and any on an element, but not those behind its hull of competing phases."]}}